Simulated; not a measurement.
{"formula": "Zn2P4O12·8H2O", "space_group": "P-1", "property": "Bader charges", "method": {"name": "r²SCAN, with Bader's analysis of the density", "program": "our DFT code", "known_error": "In our tests on over 100 crystals, our DFT code's and VASP's mean charges of an element differed by 0.01 e in the median, and by about 0.3 e at most, in perchlorates, where our DFT code's match a calculation with all the electrons."}, "notes": ["Sites are numbered by element in the order of the structure's list, and are given only where an element's atoms differ by 0.05 e or more.", "A Bader charge is not an oxidation state: in a salt it's usually smaller, and in an alloy it also counts how the atoms share the space.", "Our own script averages the atoms' charges, and gives any maximum of the density on a bond between two like atoms of a non-metal or metalloid to those atoms.", "The remaining notes are on the crystal's structure and ground state.", "A real form can lie above another if it is made at high pressure or temperature. DFT can also misrank two forms, as r²SCAN puts rutile above anatase, and hcp Co above bcc.", "The gap in r²SCAN is typically 20 to 30% too narrow, by our tests."], "caution": "The crystal's structure or ground state is in some doubt; see the notes after the results.", "values": {"mean_charges_e": {"Zn": 1.49, "H": 0.63, "P": 3.88, "O": -1.43}, "charges_of_unlike_sites_e": {"O1": -1.25, "O2": -1.53, "O3": -1.25, "O4": -1.25, "O5": -1.53, "O6": -1.52, "O7": -1.6, "O8": -1.22, "O9": -1.55, "O10": -1.61}, "mean_basin_volumes_Å3": {"Zn": 8.7, "H": 1.9, "P": 2.9, "O": 16.8}}, "structure": {"cell": {"a": 7.066, "b": 7.121, "c": 8.619, "alpha": 101.37, "beta": 106.19, "gamma": 96.43}, "sites": [["Zn", "1a", 0, 0, 0], ["Zn", "1g", 0, 0.5, 0.5], ["H", "2i", 0.0228, 0.3553, 0.7778], ["H", "2i", 0.1685, 0.5441, 0.2601], ["H", "2i", 0.1997, 0.7724, 0.8679], ["H", "2i", 0.2527, 0.324, 1.0216], ["H", "2i", 0.2702, 0.1704, 0.8721], ["H", "2i", 0.3323, 0.8755, 0.0542], ["H", "2i", 0.4214, 0.652, 0.1802], ["H", "2i", 0.4868, 0.4789, 0.712], ["P", "2i", 0.2703, 0.1749, 0.4157], ["P", "2i", 0.34, 0.9054, 0.6302], ["O", "2i", 0.0452, 0.5605, 0.2872], ["O", "2i", 0.1679, 0.1314, 0.2351], ["O", "2i", 0.1729, 0.2227, 0.9225], ["O", "2i", 0.1975, 0.8133, 0.9826], ["O", "2i", 0.2027, 0.7487, 0.6566], ["O", "2i", 0.2429, 0.3515, 0.5275], ["O", "2i", 0.2143, 0.9851, 0.4796], ["O", "2i", 0.395, 0.5221, 0.1972], ["O", "2i", 0.4461, 0.0705, 0.7771], ["O", "2i", 0.5082, 0.1949, 0.4521]], "relaxed_in": "r²SCAN", "starting_structure": "a measured one from the Crystallography Open Database"}, "ground_state": {"method": "r²SCAN", "program": "our DFT code", "energy_above_hull_meV_per_atom": 22, "magnetic_order": "none"}, "notes_on_the_results": {"notes": ["The remaining notes are on the crystal's structure and ground state.", "The crystal lies 22 meV per atom above another structure of this formula, one from the Materials Project in space group P2_1/c."]}, "run_times": {"this_property": ["Our DFT code, r²SCAN single point with Bader charges (42 atoms, 120 k-points): 32 s on 16 vCPUs (AMD EPYC)."]}}